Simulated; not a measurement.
{"material": "Ru₂B₃ on ZnTe(110)", "family": "metallic compounds on III–V and II–VI semiconductors", "design": {"semiconductor": "ZnTe", "face": "(110)", "contact": "Ru2B3"}, "name": "Ru₂B₃ on ZnTe(110)", "semiconductor": "ZnTe", "semiconductor_face": "(110)", "contact": "Ru2B3", "contact_structure": "relaxed from COD 1510952", "contact_space_group": "P6_3/mmc", "spin": "none, so any magnetic order is left out", "terminating_element": null, "segregated_element": null, "method": "Periodic cells of alternating semiconductor and contact, each with two interfaces and its own orientation of the contact, which takes the strain. The learned potential PET-MAD chose each cell's endings and arrangement. Our DFT code then relaxed all but the semiconductor's middle in r²SCAN (PAW, 480 eV). A barrier joins r²SCAN's Fermi level to the bulk's HSE06 band edges through the electrostatic potential in that middle, with spin–orbit coupling in the valence edge. It and the interface energy are means of the cell's two interfaces. The interface energy is against the bulk semiconductor and the strained contact, whose strain energy is the learned potential's, at the chemical potentials given, which are in the middle of any range that is left free, and against the pure element for any added atoms. That with no reservoir has each cell at the potentials that favour it least, of those that the two crystals allow. A relaxation has settled once its forces are under 0.12 eV/Å and the next step promises under 0.03 eV, or once they are under 0.35 eV/Å and two steps have gained under 0.03 eV.", "check_against_measurements": {"summary": "This method failed its comparison with measurements on such contacts. Against 47 published barriers of cleanly laid contacts on III–V crystals, nearly all pure metals and two on an antimony-covered face, it was 0.30 eV off (root mean square), and 0.19 eV too low on average. The difference between two contacts on one crystal was 0.22 eV off, which is worse than the 0.17 eV of predicting none, though the difference between two semiconductors under one metal did beat that. These compounds, the ordered alloys and interface energies are unchecked. So these values are this method's, and aren't known to be a real contact's.", "properties": {}}, "notes": ["every interface is clean and at 0 K; the search lets the outer 3 to 4 Å of each crystal mix, which for a reactive metal can take up most or all of the contact, as that may be only 11 Å thick", "the search is short and can miss the lowest arrangement, and the barriers have no image lowering or band bending", "the k-mesh is shifted to leave out the zone's centre, so states at a band's very edge aren't sampled; a negative barrier means that the Fermi level lies in the band, and its size is rough", "VASP supplied the band edges' small steps from the k-mesh to the true extrema, and the spin–orbit shift", "the comparison with measurements above has no II–VI crystal; in a separate one, electron barriers on ZnS, ZnTe and CdTe were nearly 0.4 eV too low"], "electron_barrier_eV": 0.77, "hole_barrier_eV": 1.18, "hse06_band_gap_eV": 1.96, "interface_energy_J_per_m2": 1.16, "interface_energy_with_no_reservoir_J_per_m2": 1.58, "values_are": "means over the cells", "cells_without_a_result": 0, "barrier_standard_error_eV": 0.15, "barrier_standard_error_is": "from the difference between a cell's two interfaces", "chemical_potentials_against_the_elements_eV": {"Zn": -0.57, "Te": -0.57, "Ru": -0.45, "B": -0.3}, "cells": [{"contact_face": "(0001)", "contact_strains_percent": [-0.9, -2.9], "area_angstrom2": 105.8, "formula": "B165Ru120Te54Zn52", "electron_barrier_eV": 0.53, "hole_barrier_eV": 1.43, "interface_energy_J_per_m2": 1.07, "k_mesh": [4, 2, 1], "largest_force_eV_per_angstrom": 0.118, "relaxation_settled": true, "thickest_mixed_layer_angstrom": 0.0, "contact_atoms": 285, "contact_atoms_over_3.6_angstrom_from_the_semiconductors": 247, "structure_from_the_learned_potential": {"lattice_angstrom": [[-8.647, 0.0, 0.0], [-4.324, -12.229, 0.0], [0.012, 2.446, 53.82]], "species": ["B", "B", "B", "B", "B", "B", "B", "B", "B", "B", "B", "B", "B", "B", "B", "B", "B", "B", "B", "B", "B", "B", "B", "B", "B", "B", "B", "B", "B", "B", "Ru", "Ru", "Ru", "Ru", "Ru", "Ru", "Ru", "Ru", "Ru", "Ru", "Ru", "Ru", "Ru", "Ru", "Ru", "Te", "Zn", "Zn", "Zn", "Zn", "Te", "Te", "Te", "Te", "Zn", "Te", "Te", "Zn", "Te", "Te", "Zn", "Zn", "Te", "Zn", "Zn", "Te", "Te", "Te", "Zn", "Zn", "Zn", "Te", "Te", "Zn", "Zn", "Te", "Te", "Zn", "Te", "Te", "Te", "Te", "Zn", "Zn", "Zn", "Zn", "Te", "Te", "Te", "Te", "Zn", "Zn", "Zn", "Zn", "Te", "Te", "Te", "Te", "Zn", "Zn", "Zn", "Zn", "Te", "Te", "Te", "Te", "Zn", "Zn", "Zn", "Zn", "Te", "Te", "Te", "Te", "Zn", "Zn", "Zn", "Zn", "Te", "Te", "Te", "Te", "Zn", "Zn", "Zn", "Zn", "Zn", "Zn", "Te", "Te", "Zn", "Zn", "Te", "Te", "Zn", "Zn", "Zn", "Te", "Te", "Te", "Te", "Zn", "Te", "Te", "Te", "Te", "Zn", "Zn", "Zn", "Zn", "Te", "Ru", "Ru", "Ru", "Ru", "Ru", "Ru", "Ru", "Ru", "Ru", "Ru", "Ru", "Ru", "Ru", "Ru", "Ru", "B", "B", "B", "B", "B", "B", "B", "B", "B", "B", "B", "B", "B", "B", "B", "B", "B", "B", "B", "B", "B", "B", "B", "B", "B", "B", "B", "B", "B", "B", "Ru", "Ru", "Ru", "Ru", "Ru", "Ru", "Ru", "Ru", "Ru", "Ru", "Ru", "Ru", "Ru", "Ru", "Ru", "B", "B", "B", "B", "B", "B", "B", "B", "B", "B", "B", "B", "B", "B", "B", "Ru", "Ru", "Ru", "Ru", "Ru", "Ru", "Ru", "Ru", "Ru", "Ru", "Ru", "Ru", "Ru", "Ru", "Ru", "B", "B", "B", "B", "B", "B", "B", "B", "B", "B", "B", "B", "B", "B", "B", "B", "B", "B", "B", "B", "B", "B", "B", "B", "B", "B", "B", "B", "B", "B", "Ru", "Ru", "Ru", "Ru", "Ru", "Ru", "Ru", "Ru", "Ru", "Ru", "Ru", "Ru", "Ru", "Ru", "Ru", "B", "B", "B", "B", "B", "B", "B", "B", "B", "B", "B", "B", "B", "B", "B", "Ru", "Ru", "Ru", "Ru", "Ru", "Ru", "Ru", "Ru", "Ru", "Ru", "Ru", "Ru", "Ru", "Ru", "Ru", "B", "B", "B", "B", "B", "B", "B", "B", "B", "B", "B", "B", "B", "B", "B", "B", "B", "B", "B", "B", "B", "B", "B", "B", "B", "B", "B", "B", "B", "B", "Ru", "Ru", "Ru", "Ru", "Ru", "Ru", "Ru", "Ru", "Ru", "Ru", "Ru", "Ru", "Ru", "Ru", "Ru", "B", "B", "B", "B", "B", "B", "B", "B", "B", "B", "B", "B", "B", "B", "B", "Ru", "Ru", "Ru", "Ru", "Ru", "Ru", "Ru", "Ru", "Ru", "Ru", "Ru", "Ru", "Ru", "Ru", "Ru"], "cartesian_positions_angstrom": [[-7.205, -4.598, -18.698], [-10.103, -4.598, -18.697], [-8.654, -2.185, -18.687], [-7.208, -9.501, -18.685], [-10.099, -9.501, -18.686], [-5.783, -7.043, -18.685], [-2.877, -7.043, -18.684], [-8.654, -7.063, -18.692], [-8.654, -11.941, -18.677], [-4.33, -4.614, -18.676], [-11.529, -11.933, -18.67], [-5.778, -11.934, -18.67], [-5.779, -2.161, -18.669], [-2.881, -2.161, -18.669], [-4.33, -9.516, -18.664], [-8.654, -5.421, -17.934], [-8.653, -0.522, -17.909], [-4.33, -7.855, -17.906], [-8.654, -10.328, -17.89], [-5.782, -0.501, -17.882], [-7.197, -7.842, -17.89], [-10.11, -7.842, -17.891], [-2.876, -0.502, -17.882], [-5.776, -5.41, -17.889], [-2.884, -5.409, -17.887], [-4.33, -2.972, -17.874], [-7.207, -2.958, -17.878], [-1.453, -2.959, -17.878], [-11.526, -10.303, -17.862], [-5.781, -10.304, -17.863], [-10.07, -4.618, -16.594], [-7.236, -4.617, -16.596], [-10.047, -9.476, -16.584], [-8.654, -2.133, -16.586], [-7.259, -9.477, -16.585], [-5.718, -7.056, -16.578], [-2.941, -7.058, -16.578], [-8.652, -11.998, -16.57], [-5.743, -2.132, -16.565], [-2.917, -2.133, -16.566], [-5.74, -11.972, -16.555], [-11.565, -11.971, -16.557], [-4.331, -4.606, -16.556], [-8.654, -7.069, -16.562], [-4.331, -9.463, -16.548], [-8.649, -5.361, -14.502], [-2.864, -3.922, -14.482], [-5.807, -3.931, -14.482], [-11.318, -10.221, -14.468], [-5.984, -10.208, -14.465], [-8.652, -8.79, -14.392], [-8.649, -0.667, -14.367], [-4.332, -1.312, -14.26], [-4.331, -7.65, -14.234], [-8.652, -12.198, -11.898], [-10.846, -10.726, -11.866], [-6.456, -10.73, -11.866], [-4.324, -6.222, -11.842], [-2.326, -4.497, -11.839], [-6.327, -4.501, -11.837], [-8.651, -0.012, -11.698], [-8.651, -5.72, -11.675], [-8.65, -7.604, -9.817], [-10.794, -9.154, -9.729], [-6.504, -9.155, -9.73], [-4.327, -1.453, -9.714], [-4.326, -7.692, -9.707], [-8.649, -1.622, -9.683], [-2.237, -3.025, -9.641], [-6.413, -3.025, -9.641], [-8.648, -6.138, -7.572], [-10.812, -10.688, -7.582], [-6.485, -10.688, -7.582], [-8.648, -0.002, -7.557], [-4.324, -6.13, -7.548], [-6.481, -4.61, -7.555], [-2.169, -4.61, -7.555], [-8.647, -12.198, -7.524], [-8.647, -7.643, -5.405], [-4.324, -7.643, -5.405], [-4.324, -1.529, -5.405], [-8.647, -1.529, -5.405], [-6.486, -3.057, -5.405], [-2.162, -3.057, -5.405], [-6.486, -9.172, -5.405], [-10.809, -9.172, -5.405], [-6.486, -4.586, -3.243], [-2.162, -4.586, -3.243], [-6.486, -10.701, -3.243], [-10.809, -10.701, -3.243], [-8.647, -12.229, -3.243], [-4.324, -12.229, -3.243], [-4.324, -6.115, -3.243], [-8.647, -6.115, -3.243], [-4.324, -1.529, -1.081], [-8.647, -1.529, -1.081], [-4.324, -7.643, -1.081], [-8.647, -7.643, -1.081], [-6.486, -9.172, -1.081], [-10.809, -9.172, -1.081], [-2.162, -3.057, -1.081], [-6.486, -3.057, -1.081], [-6.486, -10.701, 1.081], [-10.809, -10.701, 1.081], [-2.162, -4.586, 1.081], [-6.486, -4.586, 1.081], [-4.324, -6.115, 1.081], [-8.647, -6.115, 1.081], [-4.324, -12.229, 1.081], [-8.647, -12.229, 1.081], [-4.324, -7.643, 3.243], [-8.647, -7.643, 3.243], [-8.647, -1.529, 3.243], [-4.324, -1.529, 3.243], [-2.162, -3.057, 3.243], [-6.486, -3.057, 3.243], [-10.809, -9.172, 3.243], [-6.486, -9.172, 3.243], [-2.162, -4.586, 5.405], [-6.486, -4.586, 5.405], [-10.809, -10.701, 5.405], [-6.486, -10.701, 5.405], [-4.324, -12.229, 5.405], [-8.647, -12.229, 5.405], [-8.647, -6.115, 5.405], [-4.324, -6.115, 5.405], [-2.095, -3.022, 7.504], [-6.549, -3.023, 7.505], [-8.646, -7.7, 7.541], [-4.323, -1.613, 7.536], [-6.464, -9.162, 7.551], [-10.826, -9.164, 7.553], [-8.646, -1.465, 7.587], [-4.322, -7.609, 7.636], [-4.314, -5.737, 9.508], [-8.638, -12.228, 9.548], [-8.635, -6.243, 9.685], [-1.991, -4.521, 9.682], [-6.637, -4.518, 9.684], [-6.509, -10.72, 9.703], [-10.771, -10.724, 9.704], [-4.317, -12.19, 9.762], [-8.649, -7.649, 12.09], [-8.644, -1.32, 12.109], [-4.32, -0.66, 12.216], [-4.317, -8.797, 12.24], [-10.3, -10.204, 12.31], [-6.971, -10.23, 12.317], [-1.466, -3.95, 12.329], [-7.182, -3.939, 12.33], [-4.317, -5.36, 12.348], [-8.641, -9.47, 14.395], [-8.642, -4.614, 14.404], [-4.317, -7.076, 14.41], [-10.054, -11.978, 14.404], [-7.23, -11.979, 14.404], [-7.228, -2.139, 14.413], [-1.409, -2.138, 14.414], [-4.318, -12.003, 14.418], [-7.254, -7.065, 14.426], [-10.032, -7.065, 14.429], [-11.57, -9.484, 14.434], [-5.712, -9.483, 14.434], [-4.317, -2.14, 14.433], [-2.9, -4.622, 14.444], [-5.737, -4.624, 14.444], [-7.191, -10.311, 15.711], [-10.092, -10.312, 15.711], [-5.766, -2.964, 15.724], [-2.871, -2.964, 15.726], [-8.641, -2.979, 15.721], [-7.196, -5.417, 15.736], [-10.089, -5.417, 15.737], [-7.189, -0.508, 15.73], [-1.448, -0.508, 15.73], [-5.775, -7.848, 15.739], [-2.862, -7.848, 15.74], [-4.318, -10.334, 15.738], [-8.642, -7.862, 15.755], [-4.318, -0.528, 15.757], [-4.318, -5.426, 15.78], [-8.642, -9.524, 16.512], [-1.443, -2.168, 16.517], [-7.194, -2.168, 16.516], [-10.09, -11.942, 16.518], [-7.195, -11.942, 16.518], [-8.642, -4.62, 16.525], [-4.319, -11.948, 16.526], [-4.318, -7.07, 16.538], [-7.19, -7.051, 16.534], [-10.094, -7.051, 16.535], [-5.764, -9.508, 16.534], [-4.319, -2.192, 16.534], [-11.52, -9.508, 16.535], [-5.768, -4.605, 16.545], [-2.87, -4.605, 16.546], [-1.436, -0.531, 17.947], [-4.318, -0.533, 17.946], [-2.875, -2.976, 17.96], [-7.201, -0.531, 17.947], [-5.762, -2.976, 17.96], [-4.319, -5.424, 17.966], [-8.642, -2.977, 17.94], [-7.203, -5.423, 17.962], [-5.76, -7.87, 17.96], [-10.081, -5.423, 17.962], [-8.642, -7.873, 17.946], [-7.204, -10.317, 17.95], [-2.877, -7.87, 17.96], [-10.08, -10.318, 17.949], [-4.318, -10.317, 17.958], [-1.432, -2.162, 19.367], [-4.318, -2.162, 19.372], [-2.875, -4.608, 19.377], [-7.203, -2.162, 19.367], [-5.76, -4.608, 19.376], [-4.318, -7.058, 19.377], [-8.641, -4.605, 19.372], [-7.202, -7.057, 19.373], [-5.76, -9.503, 19.371], [-10.08, -7.057, 19.373], [-8.641, -9.502, 19.368], [-7.2, -11.948, 19.367], [-11.522, -9.503, 19.371], [-10.082, -11.948, 19.366], [-4.318, -11.948, 19.369], [-1.434, -0.53, 20.798], [-4.317, -0.53, 20.799], [-2.875, -2.975, 20.803], [-7.199, -0.53, 20.798], [-5.759, -2.975, 20.803], [-4.317, -5.422, 20.806], [-8.64, -2.975, 20.797], [-7.2, -5.421, 20.804], [-5.758, -7.868, 20.803], [-10.081, -5.421, 20.804], [-8.64, -7.868, 20.8], [-7.199, -10.314, 20.799], [-2.875, -7.868, 20.804], [-10.082, -10.314, 20.799], [-4.317, -10.314, 20.802], [-1.434, -2.164, 22.215], [-4.317, -2.164, 22.216], [-2.876, -4.61, 22.218], [-7.2, -2.164, 22.215], [-5.758, -4.61, 22.218], [-4.317, -7.057, 22.219], [-8.641, -4.61, 22.217], [-7.2, -7.056, 22.218], [-5.758, -9.503, 22.217], [-10.082, -7.056, 22.218], [-8.64, -9.503, 22.216], [-7.199, -11.948, 22.215], [-11.523, -9.503, 22.217], [-10.082, -11.948, 22.215], [-4.317, -11.948, 22.215], [-1.435, -0.52, 22.994], [-4.317, -0.52, 22.995], [-2.876, -2.966, 22.997], [-7.2, -0.52, 22.994], [-5.758, -2.966, 22.997], [-4.317, -5.412, 22.999], [-8.641, -2.966, 22.994], [-7.2, -5.412, 22.998], [-5.758, -7.858, 22.998], [-10.082, -5.412, 22.998], [-8.641, -7.858, 22.996], [-7.2, -10.304, 22.995], [-2.876, -7.858, 22.998], [-10.082, -10.304, 22.995], [-4.317, -10.304, 22.997], [-1.435, -2.156, 24.411], [-4.318, -2.156, 24.412], [-2.876, -4.602, 24.414], [-7.2, -2.156, 24.411], [-5.759, -4.602, 24.414], [-4.318, -7.049, 24.414], [-8.642, -4.602, 24.412], [-7.2, -7.049, 24.413], [-5.759, -9.495, 24.413], [-10.082, -7.049, 24.413], [-8.642, -9.495, 24.412], [-7.2, -11.94, 24.411], [-11.524, -9.495, 24.413], [-10.083, -11.94, 24.411], [-4.318, -11.94, 24.412], [-1.434, -0.521, 25.833], [-4.316, -0.521, 25.833], [-2.875, -2.967, 25.833], [-7.199, -0.521, 25.833], [-5.758, -2.967, 25.833], [-4.316, -5.414, 25.835], [-8.64, -2.967, 25.833], [-7.199, -5.414, 25.834], [-5.758, -7.86, 25.835], [-10.081, -5.414, 25.834], [-8.64, -7.86, 25.834], [-7.199, -10.305, 25.834], [-2.875, -7.86, 25.835], [-10.081, -10.305, 25.834], [-4.316, -10.305, 25.834], [-1.438, -2.156, 27.255], [-4.32, -2.156, 27.256], [-2.879, -4.603, 27.257], [-7.202, -2.156, 27.255], [-5.761, -4.603, 27.257], [-4.32, -7.049, 27.258], [-8.644, -4.603, 27.256], [-7.202, -7.049, 27.257], [-5.761, -9.495, 27.258], [-10.085, -7.049, 27.257], [-8.644, -9.495, 27.258], [-7.202, -11.94, 27.257], [-11.526, -9.495, 27.258], [-10.084, -11.94, 27.257], [-4.32, -11.94, 27.256], [-1.437, -0.52, 28.671], [-4.319, -0.52, 28.674], [-2.878, -2.967, 28.671], [-7.202, -0.52, 28.671], [-5.76, -2.967, 28.671], [-4.319, -5.413, 28.674], [-8.643, -2.967, 28.669], [-7.202, -5.413, 28.672], [-5.76, -7.859, 28.674], [-10.084, -5.413, 28.672], [-8.643, -7.859, 28.673], [-7.202, -10.304, 28.674], [-2.878, -7.859, 28.674], [-10.084, -10.304, 28.674], [-4.319, -10.304, 28.674], [-1.437, -2.166, 29.45], [-4.32, -2.165, 29.452], [-2.878, -4.612, 29.452], [-7.202, -2.166, 29.45], [-5.76, -4.612, 29.452], [-4.319, -7.058, 29.454], [-8.643, -4.612, 29.451], [-7.202, -7.058, 29.453], [-5.761, -9.504, 29.454], [-10.085, -7.058, 29.453], [-8.643, -9.503, 29.454], [-7.202, -11.949, 29.453], [-11.526, -9.504, 29.454], [-10.084, -11.949, 29.453], [-4.319, -11.949, 29.452], [-1.438, -0.528, 30.866], [-4.32, -0.528, 30.872], [-2.879, -2.974, 30.865], [-7.202, -0.528, 30.866], [-5.76, -2.974, 30.865], [-4.32, -5.421, 30.87], [-8.643, -2.974, 30.863], [-7.202, -5.421, 30.866], [-5.761, -7.867, 30.871], [-10.085, -5.421, 30.866], [-8.643, -7.867, 30.868], [-7.202, -10.312, 30.871], [-2.878, -7.867, 30.871], [-10.084, -10.312, 30.871], [-4.32, -10.312, 30.87], [-1.438, -2.158, 32.291], [-4.319, -2.155, 32.296], [-2.88, -4.607, 32.295], [-7.2, -2.158, 32.291], [-5.758, -4.607, 32.295], [-4.319, -7.051, 32.3], [-8.642, -4.608, 32.291], [-7.2, -7.053, 32.297], [-5.76, -9.498, 32.301], [-10.085, -7.053, 32.297], [-8.642, -9.498, 32.299], [-7.204, -11.941, 32.3], [-11.525, -9.498, 32.301], [-10.081, -11.941, 32.3], [-4.319, -11.942, 32.296], [-1.438, -0.524, 33.71], [-4.318, -0.525, 33.731], [-2.879, -2.971, 33.709], [-7.198, -0.524, 33.71], [-5.757, -2.971, 33.709], [-4.318, -5.42, 33.726], [-8.642, -2.972, 33.704], [-7.2, -5.418, 33.711], [-5.756, -7.865, 33.722], [-10.084, -5.418, 33.712], [-8.642, -7.865, 33.714], [-7.2, -10.308, 33.724], [-2.88, -7.865, 33.722], [-10.082, -10.308, 33.724], [-4.318, -10.31, 33.725]]}, "structure_relaxed_in_r2scan": {"lattice_angstrom": [[-8.647, 0.0, 0.0], [-4.324, -12.229, 0.0], [0.01, 2.431, 53.77]], "species": ["B", "B", "B", "B", "B", "B", "B", "B", "B", "B", "B", "B", "B", "B", "B", "B", "B", "B", "B", "B", "B", "B", "B", "B", "B", "B", "B", "B", "B", "B", "Ru", "Ru", "Ru", "Ru", "Ru", "Ru", "Ru", "Ru", "Ru", "Ru", "Ru", "Ru", "Ru", "Ru", "Ru", "Te", "Zn", "Zn", "Zn", "Zn", "Te", "Te", "Te", "Te", "Zn", "Te", "Te", "Zn", "Te", "Te", "Zn", "Zn", "Te", "Zn", "Zn", "Te", "Te", "Te", "Zn", "Zn", "Zn", "Te", "Te", "Zn", "Zn", "Te", "Te", "Zn", "Te", "Te", "Te", "Te", "Zn", "Zn", "Zn", "Zn", "Te", "Te", "Te", "Te", "Zn", "Zn", "Zn", "Zn", "Te", "Te", "Te", "Te", "Zn", "Zn", "Zn", "Zn", "Te", "Te", "Te", "Te", "Zn", "Zn", "Zn", "Zn", "Te", "Te", "Te", "Te", "Zn", "Zn", "Zn", "Zn", "Te", "Te", "Te", "Te", "Zn", "Zn", "Zn", "Zn", "Zn", "Zn", "Te", "Te", "Zn", "Zn", "Te", "Te", "Zn", "Zn", "Zn", "Te", "Te", "Te", "Te", "Zn", "Te", "Te", "Te", "Te", "Zn", "Zn", "Zn", "Zn", "Te", "Ru", "Ru", "Ru", "Ru", "Ru", "Ru", "Ru", "Ru", "Ru", "Ru", "Ru", "Ru", "Ru", "Ru", "Ru", "B", "B", "B", "B", "B", "B", "B", "B", "B", "B", "B", "B", "B", "B", "B", "B", "B", "B", "B", "B", "B", "B", "B", "B", "B", "B", "B", "B", "B", "B", "Ru", "Ru", "Ru", "Ru", "Ru", "Ru", "Ru", "Ru", "Ru", "Ru", "Ru", "Ru", "Ru", "Ru", "Ru", "B", "B", "B", "B", "B", "B", "B", "B", "B", "B", "B", "B", "B", "B", "B", "Ru", "Ru", "Ru", "Ru", "Ru", "Ru", "Ru", "Ru", "Ru", "Ru", "Ru", "Ru", "Ru", "Ru", "Ru", "B", "B", "B", "B", "B", "B", "B", "B", "B", "B", "B", "B", "B", "B", "B", "B", "B", "B", "B", "B", "B", "B", "B", "B", "B", "B", "B", "B", "B", "B", "Ru", "Ru", "Ru", "Ru", "Ru", "Ru", "Ru", "Ru", "Ru", "Ru", "Ru", "Ru", "Ru", "Ru", "Ru", "B", "B", "B", "B", "B", "B", "B", "B", "B", "B", "B", "B", "B", "B", "B", "Ru", "Ru", "Ru", "Ru", "Ru", "Ru", "Ru", "Ru", "Ru", "Ru", "Ru", "Ru", "Ru", "Ru", "Ru", "B", "B", "B", "B", "B", "B", "B", "B", "B", "B", "B", "B", "B", "B", "B", "B", "B", "B", "B", "B", "B", "B", "B", "B", "B", "B", "B", "B", "B", "B", "Ru", "Ru", "Ru", "Ru", "Ru", "Ru", "Ru", "Ru", "Ru", "Ru", "Ru", "Ru", "Ru", "Ru", "Ru", "B", "B", "B", "B", "B", "B", "B", "B", "B", "B", "B", "B", "B", "B", "B", "Ru", "Ru", "Ru", "Ru", "Ru", "Ru", "Ru", "Ru", "Ru", "Ru", "Ru", "Ru", "Ru", "Ru", "Ru"], "cartesian_positions_angstrom": [[-7.209, -4.593, -18.692], [-10.094, -4.593, -18.694], [-8.652, -2.172, -18.703], [-7.205, -9.491, -18.692], [-10.098, -9.491, -18.692], [-5.776, -7.034, -18.69], [-2.88, -7.033, -18.69], [-8.652, -7.048, -18.682], [-8.652, -11.936, -18.689], [-4.328, -4.609, -18.689], [-11.532, -11.926, -18.677], [-5.77, -11.926, -18.678], [-5.773, -2.154, -18.681], [-2.883, -2.154, -18.682], [-4.328, -9.503, -18.654], [-8.651, -5.42, -17.927], [-8.651, -0.519, -17.922], [-4.327, -7.848, -17.91], [-8.652, -10.329, -17.897], [-5.781, -0.498, -17.888], [-7.192, -7.832, -17.899], [-10.113, -7.832, -17.897], [-2.874, -0.497, -17.889], [-5.776, -5.395, -17.897], [-2.88, -5.394, -17.897], [-4.328, -2.972, -17.886], [-7.204, -2.956, -17.896], [-1.452, -2.956, -17.898], [-11.528, -10.294, -17.868], [-5.775, -10.294, -17.869], [-10.072, -4.584, -16.562], [-7.229, -4.584, -16.561], [-10.037, -9.462, -16.56], [-8.653, -2.127, -16.588], [-7.265, -9.461, -16.56], [-5.713, -7.041, -16.567], [-2.941, -7.036, -16.566], [-8.649, -11.99, -16.56], [-5.735, -2.132, -16.551], [-2.917, -2.13, -16.55], [-5.73, -11.957, -16.533], [-11.57, -11.954, -16.532], [-4.327, -4.604, -16.554], [-8.65, -7.082, -16.537], [-4.328, -9.462, -16.503], [-8.651, -5.313, -14.506], [-2.927, -4.035, -14.471], [-5.729, -4.031, -14.472], [-11.284, -10.304, -14.487], [-6.019, -10.305, -14.486], [-8.65, -8.787, -14.415], [-8.651, -0.691, -14.388], [-4.326, -1.262, -14.324], [-4.33, -7.583, -14.319], [-8.651, -12.215, -11.924], [-10.845, -10.736, -11.874], [-6.457, -10.735, -11.873], [-4.326, -6.249, -11.822], [-2.344, -4.503, -11.833], [-6.308, -4.502, -11.834], [-8.652, -0.011, -11.718], [-8.65, -5.672, -11.745], [-8.65, -7.58, -9.85], [-10.774, -9.16, -9.751], [-6.526, -9.159, -9.751], [-4.326, -1.444, -9.7], [-4.326, -7.72, -9.683], [-8.65, -1.634, -9.69], [-2.253, -3.032, -9.651], [-6.399, -3.032, -9.652], [-8.649, -6.145, -7.604], [-10.81, -10.685, -7.575], [-6.488, -10.685, -7.575], [-8.649, -0.003, -7.585], [-4.325, -6.125, -7.563], [-6.482, -4.61, -7.546], [-2.167, -4.61, -7.546], [-8.649, -12.187, -7.529], [-8.647, -7.643, -5.405], [-4.324, -7.643, -5.405], [-4.324, -1.529, -5.405], [-8.647, -1.529, -5.405], [-6.486, -3.057, -5.405], [-2.162, -3.057, -5.405], [-6.486, -9.172, -5.405], [-10.809, -9.172, -5.405], [-6.486, -4.586, -3.243], [-2.162, -4.586, -3.243], [-6.486, -10.701, -3.243], [-10.809, -10.701, -3.243], [-8.647, -12.229, -3.243], [-4.324, -12.229, -3.243], [-4.324, -6.115, -3.243], [-8.647, -6.115, -3.243], [-4.324, -1.529, -1.081], [-8.647, -1.529, -1.081], [-4.324, -7.643, -1.081], [-8.647, -7.643, -1.081], [-6.486, -9.172, -1.081], [-10.809, -9.172, -1.081], [-2.162, -3.057, -1.081], [-6.486, -3.057, -1.081], [-6.486, -10.701, 1.081], [-10.809, -10.701, 1.081], [-2.162, -4.586, 1.081], [-6.486, -4.586, 1.081], [-4.324, -6.115, 1.081], [-8.647, -6.115, 1.081], [-4.324, -12.229, 1.081], [-8.647, -12.229, 1.081], [-4.324, -7.643, 3.243], [-8.647, -7.643, 3.243], [-8.647, -1.529, 3.243], [-4.324, -1.529, 3.243], [-2.162, -3.057, 3.243], [-6.486, -3.057, 3.243], [-10.809, -9.172, 3.243], [-6.486, -9.172, 3.243], [-2.162, -4.586, 5.405], [-6.486, -4.586, 5.405], [-10.809, -10.701, 5.405], [-6.486, -10.701, 5.405], [-4.324, -12.229, 5.405], [-8.647, -12.229, 5.405], [-8.647, -6.115, 5.405], [-4.324, -6.115, 5.405], [-2.083, -3.029, 7.528], [-6.56, -3.029, 7.528], [-8.645, -7.723, 7.522], [-4.321, -1.615, 7.542], [-6.442, -9.166, 7.582], [-10.848, -9.166, 7.581], [-8.645, -1.453, 7.583], [-4.321, -7.576, 7.665], [-4.318, -5.694, 9.59], [-8.644, -12.229, 9.58], [-8.642, -6.266, 9.671], [-1.978, -4.519, 9.697], [-6.658, -4.519, 9.697], [-6.513, -10.723, 9.731], [-10.774, -10.723, 9.73], [-4.319, -12.204, 9.799], [-8.645, -7.593, 12.189], [-8.641, -1.275, 12.193], [-4.318, -0.698, 12.255], [-4.317, -8.799, 12.287], [-10.332, -10.314, 12.356], [-6.95, -10.314, 12.355], [-1.402, -4.043, 12.341], [-7.236, -4.044, 12.34], [-4.317, -5.328, 12.376], [-8.642, -9.475, 14.375], [-8.641, -4.617, 14.424], [-4.316, -7.094, 14.41], [-10.044, -11.969, 14.404], [-7.237, -11.965, 14.404], [-7.23, -2.143, 14.422], [-1.402, -2.144, 14.422], [-4.316, -12.003, 14.431], [-7.255, -7.049, 14.439], [-10.028, -7.054, 14.44], [-11.579, -9.473, 14.432], [-5.703, -9.474, 14.432], [-4.319, -2.139, 14.458], [-2.896, -4.597, 14.433], [-5.738, -4.597, 14.434], [-7.195, -10.306, 15.741], [-10.089, -10.306, 15.742], [-5.766, -2.969, 15.769], [-2.871, -2.968, 15.768], [-8.642, -2.985, 15.758], [-7.194, -5.407, 15.769], [-10.09, -5.408, 15.769], [-7.188, -0.51, 15.761], [-1.448, -0.51, 15.759], [-5.779, -7.845, 15.77], [-2.858, -7.845, 15.772], [-4.318, -10.342, 15.769], [-8.64, -7.861, 15.783], [-4.317, -0.531, 15.794], [-4.318, -5.433, 15.799], [-8.641, -9.515, 16.526], [-1.44, -2.166, 16.553], [-7.197, -2.167, 16.554], [-10.084, -11.939, 16.55], [-7.199, -11.939, 16.549], [-8.642, -4.621, 16.561], [-4.318, -11.949, 16.561], [-4.318, -7.061, 16.556], [-7.193, -7.046, 16.563], [-10.09, -7.047, 16.563], [-5.765, -9.505, 16.564], [-4.318, -2.184, 16.574], [-11.519, -9.505, 16.565], [-5.76, -4.606, 16.566], [-2.876, -4.606, 16.565], [-1.436, -0.523, 17.96], [-4.317, -0.524, 17.966], [-2.874, -2.971, 17.977], [-7.2, -0.524, 17.96], [-5.761, -2.972, 17.977], [-4.318, -5.417, 17.982], [-8.643, -2.973, 17.96], [-7.199, -5.417, 17.976], [-5.761, -7.861, 17.969], [-10.085, -5.417, 17.976], [-8.642, -7.864, 17.963], [-7.207, -10.309, 17.959], [-2.875, -7.861, 17.97], [-10.076, -10.308, 17.96], [-4.318, -10.307, 17.967], [-1.436, -2.162, 19.391], [-4.32, -2.163, 19.393], [-2.881, -4.61, 19.398], [-7.204, -2.163, 19.39], [-5.759, -4.61, 19.397], [-4.32, -7.054, 19.393], [-8.644, -4.61, 19.392], [-7.204, -7.056, 19.392], [-5.766, -9.502, 19.388], [-10.083, -7.056, 19.391], [-8.643, -9.498, 19.385], [-7.202, -11.946, 19.385], [-11.522, -9.502, 19.388], [-10.085, -11.947, 19.384], [-4.32, -11.947, 19.385], [-1.435, -0.523, 20.799], [-4.318, -0.523, 20.801], [-2.876, -2.97, 20.805], [-7.2, -0.523, 20.798], [-5.76, -2.971, 20.805], [-4.318, -5.417, 20.81], [-8.642, -2.97, 20.8], [-7.201, -5.416, 20.805], [-5.759, -7.863, 20.803], [-10.082, -5.416, 20.806], [-8.642, -7.863, 20.802], [-7.201, -10.307, 20.799], [-2.876, -7.862, 20.803], [-10.082, -10.307, 20.799], [-4.318, -10.308, 20.8], [-1.435, -2.162, 22.214], [-4.318, -2.162, 22.215], [-2.877, -4.609, 22.218], [-7.201, -2.162, 22.214], [-5.76, -4.609, 22.218], [-4.318, -7.056, 22.218], [-8.642, -4.608, 22.216], [-7.201, -7.055, 22.217], [-5.759, -9.501, 22.214], [-10.083, -7.055, 22.217], [-8.642, -9.501, 22.215], [-7.201, -11.946, 22.212], [-11.524, -9.501, 22.214], [-10.083, -11.946, 22.213], [-4.318, -11.946, 22.212], [-1.435, -0.518, 22.987], [-4.318, -0.518, 22.989], [-2.876, -2.964, 22.991], [-7.2, -0.518, 22.987], [-5.759, -2.964, 22.991], [-4.318, -5.411, 22.994], [-8.641, -2.964, 22.989], [-7.2, -5.411, 22.992], [-5.759, -7.857, 22.99], [-10.083, -5.41, 22.992], [-8.641, -7.856, 22.99], [-7.2, -10.302, 22.988], [-2.876, -7.857, 22.991], [-10.083, -10.302, 22.988], [-4.317, -10.302, 22.988], [-1.435, -2.156, 24.405], [-4.318, -2.156, 24.406], [-2.877, -4.602, 24.408], [-7.201, -2.156, 24.405], [-5.759, -4.602, 24.408], [-4.318, -7.05, 24.408], [-8.642, -4.603, 24.407], [-7.2, -7.049, 24.408], [-5.759, -9.495, 24.406], [-10.083, -7.049, 24.408], [-8.642, -9.495, 24.406], [-7.201, -11.94, 24.404], [-11.525, -9.495, 24.406], [-10.083, -11.94, 24.405], [-4.318, -11.941, 24.404], [-1.434, -0.517, 25.822], [-4.316, -0.517, 25.823], [-2.874, -2.963, 25.822], [-7.198, -0.516, 25.821], [-5.758, -2.963, 25.822], [-4.316, -5.41, 25.823], [-8.639, -2.964, 25.82], [-7.198, -5.41, 25.823], [-5.758, -7.855, 25.823], [-10.082, -5.41, 25.822], [-8.639, -7.856, 25.822], [-7.198, -10.3, 25.822], [-2.874, -7.855, 25.823], [-10.081, -10.3, 25.822], [-4.316, -10.301, 25.822], [-1.435, -2.157, 27.235], [-4.318, -2.158, 27.236], [-2.877, -4.604, 27.238], [-7.201, -2.157, 27.235], [-5.759, -4.604, 27.238], [-4.318, -7.05, 27.24], [-8.642, -4.605, 27.237], [-7.201, -7.05, 27.24], [-5.76, -9.495, 27.239], [-10.082, -7.05, 27.24], [-8.642, -9.495, 27.239], [-7.201, -11.939, 27.237], [-11.524, -9.495, 27.239], [-10.082, -11.94, 27.237], [-4.318, -11.94, 27.236], [-1.435, -0.519, 28.651], [-4.317, -0.519, 28.654], [-2.876, -2.966, 28.652], [-7.2, -0.519, 28.652], [-5.759, -2.965, 28.652], [-4.318, -5.412, 28.654], [-8.641, -2.966, 28.649], [-7.2, -5.412, 28.654], [-5.759, -7.857, 28.656], [-10.083, -5.412, 28.655], [-8.641, -7.858, 28.657], [-7.2, -10.302, 28.656], [-2.876, -7.857, 28.656], [-10.082, -10.303, 28.656], [-4.318, -10.303, 28.655], [-1.436, -2.164, 29.425], [-4.318, -2.164, 29.426], [-2.877, -4.61, 29.428], [-7.201, -2.164, 29.425], [-5.759, -4.61, 29.428], [-4.318, -7.056, 29.43], [-8.642, -4.611, 29.426], [-7.2, -7.056, 29.431], [-5.759, -9.502, 29.431], [-10.083, -7.057, 29.431], [-8.642, -9.501, 29.432], [-7.201, -11.947, 29.428], [-11.525, -9.502, 29.431], [-10.083, -11.947, 29.428], [-4.319, -11.947, 29.427], [-1.436, -0.527, 30.838], [-4.318, -0.526, 30.842], [-2.878, -2.972, 30.838], [-7.2, -0.526, 30.838], [-5.758, -2.972, 30.838], [-4.318, -5.419, 30.842], [-8.642, -2.973, 30.834], [-7.2, -5.418, 30.841], [-5.758, -7.863, 30.845], [-10.083, -5.418, 30.841], [-8.641, -7.863, 30.844], [-7.2, -10.308, 30.845], [-2.877, -7.863, 30.845], [-10.083, -10.309, 30.844], [-4.318, -10.308, 30.842], [-1.436, -2.167, 32.246], [-4.32, -2.165, 32.251], [-2.88, -4.612, 32.252], [-7.205, -2.166, 32.245], [-5.759, -4.612, 32.253], [-4.32, -7.054, 32.258], [-8.644, -4.609, 32.25], [-7.198, -7.058, 32.256], [-5.761, -9.503, 32.259], [-10.089, -7.058, 32.256], [-8.644, -9.503, 32.257], [-7.204, -11.948, 32.252], [-11.526, -9.502, 32.258], [-10.084, -11.948, 32.252], [-4.32, -11.949, 32.25], [-1.437, -0.528, 33.665], [-4.319, -0.528, 33.682], [-2.875, -2.972, 33.666], [-7.198, -0.527, 33.665], [-5.762, -2.972, 33.667], [-4.318, -5.42, 33.68], [-8.641, -2.973, 33.66], [-7.199, -5.416, 33.674], [-5.753, -7.864, 33.684], [-10.084, -5.417, 33.674], [-8.642, -7.863, 33.676], [-7.2, -10.309, 33.682], [-2.883, -7.865, 33.684], [-10.083, -10.308, 33.682], [-4.317, -10.309, 33.677]]}}, {"contact_face": "(0001)", "contact_strains_percent": [2.4, -4.0], "area_angstrom2": 79.3, "formula": "B121Ru88Te40Zn40", "electron_barrier_eV": 0.99, "hole_barrier_eV": 0.97, "interface_energy_J_per_m2": 1.13, "rough_electron_barriers_at_the_semiconductors_upper_and_lower_faces_from_the_field_in_its_middle_eV": [1.43, 0.56], "depth_of_the_deepest_atom_whose_bonding_differs_from_the_bulks_angstrom": 4.2, "k_mesh": [4, 4, 1], "largest_force_eV_per_angstrom": 0.054, "relaxation_settled": true, "thickest_mixed_layer_angstrom": 0.0, "contact_atoms": 209, "contact_atoms_over_3.6_angstrom_from_the_semiconductors": 176, "structure_from_the_learned_potential": {"lattice_angstrom": [[4.324, 6.115, 0.0], [-8.647, 6.115, 0.0], [6.003, 0.083, 53.476]], "species": ["B", "B", "B", "B", "B", "B", "B", "B", "B", "B", "B", "B", "B", "B", "B", "B", "B", "B", "B", "B", "B", "B", "Ru", "Ru", "Ru", "Ru", "Ru", "Ru", "Ru", "Ru", "Ru", "Ru", "Ru", "Zn", "Zn", "Te", "Te", "Zn", "Te", "Te", "Zn", "Te", "Te", "Te", "Zn", "Zn", "Te", "Zn", "Te", "Te", "Zn", "Zn", "Te", "Zn", "Zn", "Te", "Te", "Zn", "Te", "Te", "Te", "Zn", "Zn", "Zn", "Te", "Te", "Te", "Zn", "Zn", "Zn", "Te", "Te", "Te", "Zn", "Zn", "Zn", "Te", "Te", "Te", "Zn", "Zn", "Zn", "Te", "Te", "Te", "Zn", "Zn", "Zn", "Te", "Te", "Te", "Zn", "Zn", "Zn", "Zn", "Zn", "Te", "Te", "Zn", "Te", "Zn", "Zn", "Te", "Te", "Te", "Te", "Te", "Te", "Zn", "Zn", "Zn", "Zn", "Zn", "Ru", "Ru", "Ru", "Ru", "Ru", "Ru", "Ru", "Ru", "Ru", "Ru", "Ru", "B", "B", "B", "B", "B", "B", "B", "B", "B", "B", "B", "B", "B", "B", "B", "B", "B", "B", "B", "B", "B", "B", "Ru", "Ru", "Ru", "Ru", "Ru", "Ru", "Ru", "Ru", "Ru", "Ru", "Ru", "B", "B", "B", "B", "B", "B", "B", "B", "B", "B", "B", "Ru", "Ru", "Ru", "Ru", "Ru", "Ru", "Ru", "Ru", "Ru", "Ru", "Ru", "B", "B", "B", "B", "B", "B", "B", "B", "B", "B", "B", "B", "B", "B", "B", "B", "B", "B", "B", "B", "B", "B", "Ru", "Ru", "Ru", "Ru", "Ru", "Ru", "Ru", "Ru", "Ru", "Ru", "Ru", "B", "B", "B", "B", "B", "B", "B", "B", "B", "B", "B", "Ru", "Ru", "Ru", "Ru", "Ru", "Ru", "Ru", "Ru", "Ru", "Ru", "Ru", "B", "B", "B", "B", "B", "B", "B", "B", "B", "B", "B", "B", "B", "B", "B", "B", "B", "B", "B", "B", "B", "B", "Ru", "Ru", "Ru", "Ru", "Ru", "Ru", "Ru", "Ru", "Ru", "Ru", "Ru", "B", "B", "B", "B", "B", "B", "B", "B", "B", "B", "B", "Ru", "Ru", "Ru", "Ru", "Ru", "Ru", "Ru", "Ru", "Ru", "Ru", "Ru"], "cartesian_positions_angstrom": [[-6.796, 8.497, -18.673], [-0.12, 4.631, -18.669], [-0.924, 1.833, -18.668], [0.669, 7.405, -18.662], [2.632, 5.176, -18.659], [-1.311, 9.62, -18.647], [-2.865, 4.059, -18.653], [-7.577, 5.746, -18.644], [-2.101, 6.852, -18.636], [-4.838, 6.311, -18.629], [-4.05, 9.061, -18.627], [0.267, 2.997, -17.91], [-4.434, 4.662, -17.889], [-5.626, 9.647, -17.868], [-1.689, 5.203, -17.866], [1.102, 5.763, -17.866], [-0.899, 8.007, -17.85], [3.82, 6.342, -17.853], [-2.476, 2.438, -17.856], [-2.854, 10.226, -17.842], [-6.395, 6.879, -17.828], [-3.647, 7.441, -17.802], [-6.851, 8.536, -16.58], [0.657, 7.364, -16.567], [2.686, 5.158, -16.556], [-0.896, 1.873, -16.561], [-1.294, 9.66, -16.545], [-2.923, 4.095, -16.546], [-7.622, 5.712, -16.541], [-2.037, 6.828, -16.534], [-0.11, 4.641, -16.544], [-4.818, 6.24, -16.523], [-4.068, 9.1, -16.515], [-5.467, 7.934, -14.468], [-2.519, 2.29, -14.467], [0.34, 2.938, -14.422], [-0.445, 6.244, -14.411], [-2.503, 8.612, -14.394], [-4.417, 4.648, -14.269], [-4.499, 10.9, -14.24], [-8.65, 6.151, -11.902], [-6.376, 7.529, -11.894], [-2.18, 1.59, -11.871], [-2.336, 7.775, -11.803], [-4.28, 5.984, -11.801], [-0.102, 6.389, -11.652], [0.004, 4.567, -9.784], [-6.453, 9.163, -9.772], [-4.366, 10.759, -9.736], [-4.33, 4.514, -9.673], [-2.15, 3.058, -9.675], [-2.242, 9.235, -9.615], [-6.493, 7.656, -7.595], [0.003, 6.086, -7.571], [-4.34, 6.116, -7.543], [2.154, 7.632, -7.557], [-2.169, 7.619, -7.556], [-8.653, 6.128, -7.536], [-4.324, 4.586, -5.405], [-4.324, 10.701, -5.405], [0.0, 4.586, -5.405], [-2.162, 9.172, -5.405], [-6.486, 9.172, -5.405], [-2.162, 3.057, -5.405], [-2.162, 7.643, -3.243], [-6.486, 7.643, -3.243], [-2.162, 1.529, -3.243], [-4.324, 6.115, -3.243], [-8.647, 6.115, -3.243], [0.0, 6.115, -3.243], [-4.324, 4.586, -1.081], [-4.324, 10.701, -1.081], [0.0, 4.586, -1.081], [-2.162, 9.172, -1.081], [-6.486, 9.172, -1.081], [-2.162, 3.057, -1.081], [-2.162, 7.643, 1.081], [-6.486, 7.643, 1.081], [-2.162, 1.529, 1.081], [-4.324, 6.115, 1.081], [-8.647, 6.115, 1.081], [0.0, 6.115, 1.081], [-4.324, 4.586, 3.243], [-4.324, 10.701, 3.243], [0.0, 4.586, 3.243], [-2.162, 9.172, 3.243], [-6.486, 9.172, 3.243], [-2.162, 3.057, 3.243], [-2.162, 7.643, 5.405], [-6.486, 7.643, 5.405], [-2.162, 1.529, 5.405], [-4.324, 6.115, 5.405], [-8.647, 6.115, 5.405], [0.0, 6.115, 5.405], [-2.292, 3.235, 7.427], [-2.022, 9.238, 7.487], [-4.275, 10.631, 7.499], [-0.024, 4.596, 7.544], [2.143, 3.098, 7.552], [-4.354, 4.753, 7.695], [-8.544, 6.205, 9.431], [-0.027, 6.342, 9.492], [-2.073, 1.523, 9.52], [-2.298, 7.617, 9.711], [-6.465, 7.794, 9.818], [-4.252, 11.168, 11.923], [-3.954, 3.746, 11.951], [-0.036, 5.188, 12.004], [-2.281, 8.981, 12.04], [-5.084, 8.381, 12.109], [-3.135, 6.459, 12.131], [0.877, 2.215, 12.129], [-1.951, 1.523, 12.155], [-0.378, 0.774, 14.166], [-3.55, 8.024, 14.192], [1.143, 6.342, 14.195], [-2.779, 10.828, 14.208], [-1.536, 5.79, 14.209], [-5.492, 10.263, 14.206], [-4.311, 5.224, 14.219], [-0.782, 8.645, 14.216], [0.356, 3.652, 14.214], [-2.429, 3.078, 14.219], [-6.313, 7.492, 14.224], [2.357, 7.521, 15.478], [0.772, 1.973, 15.495], [-5.882, 5.85, 15.505], [-0.395, 6.982, 15.503], [-3.132, 6.404, 15.51], [-2.358, 9.188, 15.511], [-5.113, 8.625, 15.514], [1.588, 4.738, 15.515], [-4.32, 11.401, 15.527], [-1.199, 4.174, 15.538], [-3.941, 3.636, 15.564], [-0.41, 0.815, 16.286], [1.177, 6.379, 16.298], [-3.547, 8.036, 16.313], [-2.746, 10.816, 16.31], [-1.585, 5.822, 16.314], [-6.31, 7.474, 16.311], [-0.81, 8.585, 16.319], [-5.521, 10.248, 16.311], [-2.365, 3.02, 16.318], [-4.336, 5.281, 16.325], [0.377, 3.585, 16.316], [-5.118, 8.605, 17.725], [-5.901, 5.829, 17.73], [-2.366, 9.163, 17.728], [1.568, 4.715, 17.721], [0.777, 1.933, 17.718], [-4.328, 11.384, 17.716], [-0.395, 6.938, 17.723], [-1.185, 4.158, 17.73], [2.357, 7.492, 17.718], [-3.148, 6.388, 17.733], [-3.938, 3.605, 17.733], [-6.3, 7.49, 19.137], [-2.761, 10.825, 19.138], [-3.548, 8.046, 19.14], [0.386, 3.598, 19.136], [-0.4, 0.816, 19.132], [-5.511, 10.269, 19.134], [-1.577, 5.822, 19.139], [-2.366, 3.04, 19.138], [1.174, 6.377, 19.133], [-4.332, 5.267, 19.142], [-0.795, 8.599, 19.14], [-5.117, 8.607, 20.561], [-5.903, 5.828, 20.564], [-2.366, 9.162, 20.562], [1.566, 4.715, 20.56], [0.779, 1.936, 20.559], [-4.33, 11.386, 20.559], [-0.398, 6.938, 20.561], [-1.185, 4.159, 20.564], [2.353, 7.494, 20.558], [-3.15, 6.383, 20.564], [-3.937, 3.603, 20.565], [-6.303, 7.48, 21.965], [-2.765, 10.815, 21.965], [-3.552, 8.035, 21.966], [0.38, 3.588, 21.964], [-0.406, 0.808, 21.963], [-5.516, 10.259, 21.964], [-1.585, 5.811, 21.966], [-2.372, 3.032, 21.965], [1.166, 6.367, 21.964], [-4.337, 5.256, 21.966], [-0.8, 8.591, 21.966], [-5.113, 8.628, 22.746], [-5.899, 5.848, 22.747], [-2.362, 9.183, 22.747], [1.569, 4.736, 22.745], [0.783, 1.957, 22.745], [-4.327, 11.407, 22.745], [-0.396, 6.96, 22.746], [-1.182, 4.18, 22.747], [2.356, 7.516, 22.745], [-3.147, 6.404, 22.748], [-3.934, 3.624, 22.748], [-6.301, 7.503, 24.153], [-2.763, 10.838, 24.153], [-3.549, 8.058, 24.153], [0.382, 3.611, 24.153], [-0.404, 0.832, 24.152], [-5.514, 10.282, 24.153], [-1.583, 5.834, 24.154], [-2.369, 3.055, 24.154], [1.168, 6.39, 24.153], [-4.335, 5.279, 24.154], [-0.797, 8.614, 24.154], [-5.118, 8.623, 25.566], [-5.903, 5.844, 25.566], [-2.366, 9.179, 25.566], [1.565, 4.732, 25.566], [0.778, 1.952, 25.566], [-4.331, 11.403, 25.566], [-0.4, 6.955, 25.566], [-1.186, 4.176, 25.567], [2.351, 7.511, 25.566], [-3.151, 6.399, 25.566], [-3.938, 3.62, 25.566], [-6.302, 7.505, 26.982], [-2.764, 10.84, 26.982], [-3.55, 8.06, 26.982], [0.381, 3.613, 26.983], [-0.406, 0.834, 26.983], [-5.515, 10.284, 26.982], [-1.584, 5.836, 26.983], [-2.37, 3.057, 26.984], [1.168, 6.393, 26.983], [-4.336, 5.28, 26.983], [-0.798, 8.616, 26.982], [-5.115, 8.632, 28.387], [-5.901, 5.852, 28.387], [-2.363, 9.187, 28.386], [1.568, 4.741, 28.388], [0.781, 1.961, 28.389], [-4.329, 11.411, 28.388], [-0.397, 6.964, 28.388], [-1.184, 4.184, 28.39], [2.354, 7.52, 28.39], [-3.149, 6.408, 28.388], [-3.935, 3.628, 28.388], [-6.306, 7.483, 29.17], [-2.768, 10.818, 29.169], [-3.554, 8.039, 29.168], [0.378, 3.592, 29.172], [-0.409, 0.813, 29.172], [-5.519, 10.263, 29.17], [-1.587, 5.815, 29.17], [-2.374, 3.036, 29.172], [1.164, 6.371, 29.171], [-4.34, 5.259, 29.169], [-0.802, 8.595, 29.169], [-5.119, 8.61, 30.57], [-5.904, 5.83, 30.571], [-2.366, 9.164, 30.568], [1.564, 4.719, 30.574], [0.776, 1.94, 30.575], [-4.333, 11.39, 30.573], [-0.399, 6.941, 30.574], [-1.187, 4.162, 30.577], [2.351, 7.498, 30.578], [-3.151, 6.384, 30.572], [-3.937, 3.605, 30.572], [-6.304, 7.494, 31.994], [-2.764, 10.83, 31.992], [-3.55, 8.044, 31.99], [0.38, 3.603, 32.001], [-0.407, 0.825, 32.002], [-5.516, 10.276, 31.995], [-1.58, 5.824, 31.998], [-2.367, 3.046, 32.002], [1.172, 6.383, 32.001], [-4.332, 5.267, 31.995], [-0.794, 8.602, 31.993], [-5.122, 8.614, 33.4], [-5.903, 5.832, 33.404], [-2.369, 9.164, 33.396], [1.562, 4.724, 33.414], [0.771, 1.942, 33.417], [-4.335, 11.395, 33.412], [-0.396, 6.94, 33.41], [-1.19, 4.165, 33.424], [2.347, 7.505, 33.425], [-3.149, 6.383, 33.411], [-3.935, 3.604, 33.41]]}, "structure_relaxed_in_r2scan": {"lattice_angstrom": [[4.324, 6.115, 0.0], [-8.647, 6.115, 0.0], [5.995, 0.069, 53.424]], "species": ["B", "B", "B", "B", "B", "B", "B", "B", "B", "B", "B", "B", "B", "B", "B", "B", "B", "B", "B", "B", "B", "B", "Ru", "Ru", "Ru", "Ru", "Ru", "Ru", "Ru", "Ru", "Ru", "Ru", "Ru", "Zn", "Zn", "Te", "Te", "Zn", "Te", "Te", "Zn", "Te", "Te", "Te", "Zn", "Zn", "Te", "Zn", "Te", "Te", "Zn", "Zn", "Te", "Zn", "Zn", "Te", "Te", "Zn", "Te", "Te", "Te", "Zn", "Zn", "Zn", "Te", "Te", "Te", "Zn", "Zn", "Zn", "Te", "Te", "Te", "Zn", "Zn", "Zn", "Te", "Te", "Te", "Zn", "Zn", "Zn", "Te", "Te", "Te", "Zn", "Zn", "Zn", "Te", "Te", "Te", "Zn", "Zn", "Zn", "Zn", "Zn", "Te", "Te", "Zn", "Te", "Zn", "Zn", "Te", "Te", "Te", "Te", "Te", "Te", "Zn", "Zn", "Zn", "Zn", "Zn", "Ru", "Ru", "Ru", "Ru", "Ru", "Ru", "Ru", "Ru", "Ru", "Ru", "Ru", "B", "B", "B", "B", "B", "B", "B", "B", "B", "B", "B", "B", "B", "B", "B", "B", "B", "B", "B", "B", "B", "B", "Ru", "Ru", "Ru", "Ru", "Ru", "Ru", "Ru", "Ru", "Ru", "Ru", "Ru", "B", "B", "B", "B", "B", "B", "B", "B", "B", "B", "B", "Ru", "Ru", "Ru", "Ru", "Ru", "Ru", "Ru", "Ru", "Ru", "Ru", "Ru", "B", "B", "B", "B", "B", "B", "B", "B", "B", "B", "B", "B", "B", "B", "B", "B", "B", "B", "B", "B", "B", "B", "Ru", "Ru", "Ru", "Ru", "Ru", "Ru", "Ru", "Ru", "Ru", "Ru", "Ru", "B", "B", "B", "B", "B", "B", "B", "B", "B", "B", "B", "Ru", "Ru", "Ru", "Ru", "Ru", "Ru", "Ru", "Ru", "Ru", "Ru", "Ru", "B", "B", "B", "B", "B", "B", "B", "B", "B", "B", "B", "B", "B", "B", "B", "B", "B", "B", "B", "B", "B", "B", "Ru", "Ru", "Ru", "Ru", "Ru", "Ru", "Ru", "Ru", "Ru", "Ru", "Ru", "B", "B", "B", "B", "B", "B", "B", "B", "B", "B", "B", "Ru", "Ru", "Ru", "Ru", "Ru", "Ru", "Ru", "Ru", "Ru", "Ru", "Ru"], "cartesian_positions_angstrom": [[-6.795, 8.505, -18.669], [-0.114, 4.634, -18.66], [-0.909, 1.85, -18.669], [0.68, 7.412, -18.668], [2.643, 5.183, -18.663], [-1.301, 9.63, -18.641], [-2.867, 4.063, -18.652], [-7.57, 5.754, -18.656], [-2.094, 6.86, -18.646], [-4.828, 6.316, -18.625], [-4.045, 9.08, -18.611], [0.281, 3.027, -17.901], [-4.432, 4.676, -17.875], [-5.625, 9.659, -17.861], [-1.692, 5.211, -17.868], [1.113, 5.772, -17.86], [-0.891, 8.018, -17.85], [3.828, 6.36, -17.868], [-2.462, 2.45, -17.864], [-2.846, 10.242, -17.833], [-6.382, 6.887, -17.844], [-3.644, 7.462, -17.805], [-6.832, 8.524, -16.556], [0.665, 7.384, -16.548], [2.7, 5.182, -16.55], [-0.885, 1.89, -16.548], [-1.282, 9.645, -16.517], [-2.913, 4.098, -16.524], [-7.619, 5.749, -16.546], [-2.021, 6.848, -16.516], [-0.125, 4.683, -16.518], [-4.802, 6.272, -16.492], [-4.064, 9.148, -16.461], [-5.502, 7.822, -14.487], [-2.475, 2.304, -14.494], [0.347, 2.936, -14.442], [-0.441, 6.265, -14.444], [-2.583, 8.45, -14.434], [-4.409, 4.682, -14.326], [-4.489, 10.983, -14.308], [-8.653, 6.134, -11.902], [-6.372, 7.491, -11.912], [-2.181, 1.586, -11.9], [-2.356, 7.76, -11.814], [-4.281, 5.929, -11.792], [-0.113, 6.395, -11.677], [0.002, 4.569, -9.798], [-6.458, 9.14, -9.803], [-4.38, 10.753, -9.725], [-4.332, 4.486, -9.648], [-2.142, 3.038, -9.695], [-2.262, 9.221, -9.624], [-6.497, 7.661, -7.601], [0.004, 6.078, -7.586], [-4.346, 6.116, -7.548], [2.154, 7.632, -7.558], [-2.171, 7.616, -7.554], [-8.656, 6.13, -7.536], [-4.324, 4.586, -5.405], [-4.324, 10.701, -5.405], [0.0, 4.586, -5.405], [-2.162, 9.172, -5.405], [-6.486, 9.172, -5.405], [-2.162, 3.057, -5.405], [-2.162, 7.643, -3.243], [-6.486, 7.643, -3.243], [-2.162, 1.529, -3.243], [-4.324, 6.115, -3.243], [-8.647, 6.115, -3.243], [0.0, 6.115, -3.243], [-4.324, 4.586, -1.081], [-4.324, 10.701, -1.081], [0.0, 4.586, -1.081], [-2.162, 9.172, -1.081], [-6.486, 9.172, -1.081], [-2.162, 3.057, -1.081], [-2.162, 7.643, 1.081], [-6.486, 7.643, 1.081], [-2.162, 1.529, 1.081], [-4.324, 6.115, 1.081], [-8.647, 6.115, 1.081], [0.0, 6.115, 1.081], [-4.324, 4.586, 3.243], [-4.324, 10.701, 3.243], [0.0, 4.586, 3.243], [-2.162, 9.172, 3.243], [-6.486, 9.172, 3.243], [-2.162, 3.057, 3.243], [-2.162, 7.643, 5.405], [-6.486, 7.643, 5.405], [-2.162, 1.529, 5.405], [-4.324, 6.115, 5.405], [-8.647, 6.115, 5.405], [0.0, 6.115, 5.405], [-2.301, 3.215, 7.457], [-2.008, 9.228, 7.499], [-4.277, 10.617, 7.486], [-0.037, 4.595, 7.533], [2.128, 3.096, 7.557], [-4.346, 4.755, 7.69], [-8.52, 6.178, 9.438], [-0.025, 6.355, 9.47], [-2.063, 1.498, 9.565], [-2.261, 7.655, 9.731], [-6.487, 7.805, 9.782], [-4.277, 11.265, 12.033], [-3.939, 3.74, 12.029], [-0.012, 5.242, 12.072], [-2.336, 8.984, 12.09], [-5.122, 8.2, 12.15], [-3.083, 6.482, 12.188], [0.974, 2.169, 12.182], [-1.897, 1.576, 12.196], [-0.378, 0.761, 14.161], [-3.545, 8.047, 14.219], [1.135, 6.346, 14.222], [-2.778, 10.846, 14.227], [-1.526, 5.804, 14.222], [-5.483, 10.241, 14.23], [-4.322, 5.24, 14.239], [-0.792, 8.666, 14.234], [0.357, 3.673, 14.212], [-2.436, 3.08, 14.228], [-6.31, 7.507, 14.26], [2.361, 7.523, 15.514], [0.772, 1.974, 15.53], [-5.889, 5.876, 15.554], [-0.398, 6.998, 15.538], [-3.14, 6.418, 15.543], [-2.367, 9.197, 15.556], [-5.113, 8.616, 15.571], [1.593, 4.736, 15.54], [-4.323, 11.401, 15.562], [-1.202, 4.175, 15.56], [-3.942, 3.65, 15.594], [-0.41, 0.818, 16.314], [1.176, 6.378, 16.34], [-3.55, 8.04, 16.351], [-2.744, 10.821, 16.347], [-1.591, 5.824, 16.35], [-6.315, 7.476, 16.364], [-0.811, 8.594, 16.353], [-5.515, 10.242, 16.347], [-2.369, 3.022, 16.35], [-4.342, 5.285, 16.356], [0.375, 3.583, 16.339], [-5.116, 8.615, 17.762], [-5.901, 5.841, 17.768], [-2.364, 9.178, 17.756], [1.57, 4.726, 17.738], [0.777, 1.945, 17.747], [-4.325, 11.399, 17.741], [-0.393, 6.952, 17.744], [-1.184, 4.172, 17.748], [2.358, 7.505, 17.74], [-3.148, 6.403, 17.755], [-3.935, 3.618, 17.756], [-6.307, 7.483, 19.165], [-2.766, 10.82, 19.164], [-3.552, 8.042, 19.168], [0.382, 3.591, 19.155], [-0.405, 0.81, 19.154], [-5.514, 10.263, 19.154], [-1.583, 5.817, 19.158], [-2.37, 3.034, 19.156], [1.169, 6.371, 19.154], [-4.336, 5.261, 19.166], [-0.8, 8.595, 19.159], [-5.116, 8.621, 20.574], [-5.9, 5.842, 20.576], [-2.363, 9.176, 20.572], [1.57, 4.729, 20.566], [0.78, 1.95, 20.57], [-4.329, 11.4, 20.569], [-0.396, 6.952, 20.567], [-1.183, 4.171, 20.568], [2.356, 7.506, 20.566], [-3.147, 6.396, 20.572], [-3.934, 3.616, 20.572], [-6.304, 7.484, 21.969], [-2.765, 10.819, 21.968], [-3.552, 8.04, 21.969], [0.38, 3.593, 21.966], [-0.407, 0.813, 21.968], [-5.516, 10.263, 21.967], [-1.584, 5.815, 21.966], [-2.371, 3.036, 21.967], [1.167, 6.371, 21.965], [-4.337, 5.259, 21.969], [-0.799, 8.594, 21.968], [-5.113, 8.635, 22.754], [-5.898, 5.856, 22.754], [-2.361, 9.191, 22.752], [1.571, 4.744, 22.749], [0.784, 1.965, 22.752], [-4.326, 11.414, 22.751], [-0.394, 6.967, 22.749], [-1.181, 4.187, 22.75], [2.356, 7.523, 22.749], [-3.146, 6.411, 22.752], [-3.932, 3.631, 22.752], [-6.3, 7.497, 24.154], [-2.762, 10.832, 24.153], [-3.548, 8.054, 24.153], [0.382, 3.608, 24.152], [-0.404, 0.828, 24.152], [-5.514, 10.278, 24.153], [-1.582, 5.829, 24.152], [-2.368, 3.05, 24.152], [1.169, 6.386, 24.151], [-4.334, 5.274, 24.153], [-0.796, 8.609, 24.152], [-5.112, 8.636, 25.563], [-5.898, 5.856, 25.564], [-2.36, 9.191, 25.563], [1.57, 4.744, 25.562], [0.784, 1.965, 25.562], [-4.326, 11.415, 25.562], [-0.395, 6.966, 25.562], [-1.181, 4.188, 25.563], [2.356, 7.524, 25.562], [-3.146, 6.411, 25.561], [-3.932, 3.631, 25.562], [-6.3, 7.497, 26.97], [-2.763, 10.833, 26.969], [-3.549, 8.052, 26.968], [0.382, 3.606, 26.971], [-0.404, 0.828, 26.971], [-5.514, 10.277, 26.97], [-1.583, 5.828, 26.969], [-2.369, 3.05, 26.97], [1.169, 6.385, 26.97], [-4.334, 5.272, 26.969], [-0.796, 8.607, 26.969], [-5.113, 8.634, 28.369], [-5.898, 5.854, 28.37], [-2.361, 9.189, 28.367], [1.57, 4.742, 28.371], [0.784, 1.963, 28.373], [-4.327, 11.414, 28.371], [-0.395, 6.964, 28.37], [-1.181, 4.186, 28.374], [2.356, 7.522, 28.374], [-3.146, 6.409, 28.37], [-3.933, 3.63, 28.371], [-6.304, 7.482, 29.154], [-2.766, 10.818, 29.151], [-3.552, 8.038, 29.151], [0.38, 3.59, 29.156], [-0.407, 0.812, 29.157], [-5.518, 10.261, 29.154], [-1.585, 5.812, 29.155], [-2.372, 3.034, 29.155], [1.167, 6.37, 29.154], [-4.337, 5.257, 29.153], [-0.8, 8.592, 29.152], [-5.116, 8.618, 30.549], [-5.901, 5.837, 30.552], [-2.364, 9.175, 30.545], [1.566, 4.728, 30.554], [0.78, 1.948, 30.557], [-4.33, 11.398, 30.554], [-0.395, 6.947, 30.552], [-1.183, 4.168, 30.558], [2.354, 7.506, 30.559], [-3.149, 6.393, 30.551], [-3.935, 3.612, 30.552], [-6.306, 7.479, 31.962], [-2.767, 10.812, 31.962], [-3.551, 8.033, 31.954], [0.379, 3.592, 31.973], [-0.413, 0.812, 31.972], [-5.522, 10.263, 31.965], [-1.581, 5.811, 31.962], [-2.371, 3.035, 31.969], [1.171, 6.368, 31.969], [-4.334, 5.253, 31.959], [-0.801, 8.588, 31.958], [-5.116, 8.618, 33.36], [-5.896, 5.833, 33.368], [-2.364, 9.169, 33.354], [1.565, 4.728, 33.377], [0.776, 1.946, 33.38], [-4.333, 11.395, 33.374], [-0.39, 6.946, 33.366], [-1.185, 4.168, 33.388], [2.348, 7.513, 33.392], [-3.144, 6.39, 33.366], [-3.934, 3.608, 33.373]]}}, {"contact_face": "(0001)", "contact_strains_percent": [2.4, -4.0], "area_angstrom2": 79.3, "formula": "B121Ru88Te41Zn38", "electron_barrier_eV": 0.8, "hole_barrier_eV": 1.16, "interface_energy_J_per_m2": 1.29, "rough_electron_barriers_at_the_semiconductors_upper_and_lower_faces_from_the_field_in_its_middle_eV": [0.9, 0.7], "k_mesh": [4, 4, 1], "largest_force_eV_per_angstrom": 0.045, "relaxation_settled": true, "thickest_mixed_layer_angstrom": 0.0, "contact_atoms": 209, "contact_atoms_over_3.6_angstrom_from_the_semiconductors": 181, "structure_from_the_learned_potential": {"lattice_angstrom": [[4.324, 6.115, 0.0], [-8.647, 6.115, 0.0], [2.3, -1.552, 53.639]], "species": ["B", "B", "B", "B", "B", "B", "B", "B", "B", "B", "B", "B", "B", "B", "B", "B", "B", "B", "B", "B", "B", "B", "Ru", "Ru", "Ru", "Ru", "Ru", "Ru", "Ru", "Ru", "Ru", "Ru", "Ru", "Zn", "Te", "Zn", "Te", "Zn", "Te", "Te", "Te", "Zn", "Te", "Te", "Zn", "Zn", "Zn", "Te", "Te", "Zn", "Te", "Zn", "Te", "Zn", "Zn", "Te", "Te", "Zn", "Te", "Te", "Te", "Zn", "Zn", "Zn", "Te", "Te", "Te", "Zn", "Zn", "Zn", "Te", "Te", "Te", "Zn", "Zn", "Zn", "Te", "Te", "Te", "Zn", "Zn", "Zn", "Te", "Te", "Te", "Zn", "Zn", "Zn", "Te", "Te", "Te", "Zn", "Zn", "Zn", "Zn", "Zn", "Te", "Te", "Te", "Zn", "Zn", "Te", "Te", "Zn", "Zn", "Te", "Te", "Te", "Te", "Te", "Zn", "Zn", "Ru", "Ru", "Ru", "Ru", "Ru", "Ru", "Ru", "Ru", "Ru", "Ru", "Ru", "B", "B", "B", "B", "B", "B", "B", "B", "B", "B", "B", "B", "B", "B", "B", "B", "B", "B", "B", "B", "B", "B", "Ru", "Ru", "Ru", "Ru", "Ru", "Ru", "Ru", "Ru", "Ru", "Ru", "Ru", "B", "B", "B", "B", "B", "B", "B", "B", "B", "B", "B", "Ru", "Ru", "Ru", "Ru", "Ru", "Ru", "Ru", "Ru", "Ru", "Ru", "Ru", "B", "B", "B", "B", "B", "B", "B", "B", "B", "B", "B", "B", "B", "B", "B", "B", "B", "B", "B", "B", "B", "B", "Ru", "Ru", "Ru", "Ru", "Ru", "Ru", "Ru", "Ru", "Ru", "Ru", "Ru", "B", "B", "B", "B", "B", "B", "B", "B", "B", "B", "B", "Ru", "Ru", "Ru", "Ru", "Ru", "Ru", "Ru", "Ru", "Ru", "Ru", "Ru", "B", "B", "B", "B", "B", "B", "B", "B", "B", "B", "B", "B", "B", "B", "B", "B", "B", "B", "B", "B", "B", "B", "Ru", "Ru", "Ru", "Ru", "Ru", "Ru", "Ru", "Ru", "Ru", "Ru", "Ru", "B", "B", "B", "B", "B", "B", "B", "B", "B", "B", "B", "Ru", "Ru", "Ru", "Ru", "Ru", "Ru", "Ru", "Ru", "Ru", "Ru", "Ru"], "cartesian_positions_angstrom": [[-0.603, 8.29, -18.695], [-5.722, 7.756, -18.685], [-5.318, 4.963, -18.685], [-0.204, 5.532, -18.682], [-2.537, 3.873, -18.679], [-2.938, 6.642, -18.682], [2.548, 4.42, -18.668], [2.147, 7.198, -18.669], [-8.054, 6.099, -18.66], [-3.338, 9.421, -18.668], [0.199, 2.75, -18.649], [-4.63, 6.471, -17.921], [-4.223, 3.69, -17.917], [-5.018, 9.248, -17.885], [3.243, 5.941, -17.876], [0.468, 7.022, -17.887], [-2.27, 8.151, -17.876], [-1.478, 2.588, -17.863], [0.9, 4.265, -17.865], [-1.866, 5.384, -17.863], [-2.64, 10.937, -17.855], [-7.383, 7.583, -17.843], [-0.579, 8.317, -16.596], [-5.686, 7.738, -16.584], [2.151, 7.181, -16.586], [-0.183, 5.509, -16.587], [-2.588, 3.852, -16.582], [-3.0, 6.657, -16.579], [2.6, 4.418, -16.57], [-3.361, 9.462, -16.569], [-8.096, 6.052, -16.558], [-5.246, 4.959, -16.56], [0.208, 2.766, -16.554], [-2.224, 8.13, -14.504], [-4.665, 6.548, -14.459], [-1.441, 2.39, -14.437], [-4.13, 3.432, -14.36], [-6.604, 8.926, -14.361], [-4.312, 10.723, -14.25], [0.017, 4.599, -14.051], [2.239, 7.554, -11.972], [-4.267, 12.14, -11.895], [-2.121, 7.65, -11.853], [-6.642, 7.807, -11.813], [0.033, 6.112, -11.804], [-4.426, 6.451, -11.575], [-2.128, 3.021, -9.8], [-4.308, 4.567, -9.774], [-4.322, 10.678, -9.723], [-2.154, 9.201, -9.689], [-0.029, 4.607, -9.675], [2.12, 3.117, -9.609], [2.159, 7.657, -7.603], [-4.312, 6.09, -7.565], [-4.332, 12.229, -7.555], [-2.17, 7.647, -7.569], [-6.48, 7.618, -7.55], [-0.007, 6.142, -7.52], [-4.324, 4.586, -5.405], [-4.324, 10.701, -5.405], [0.0, 4.586, -5.405], [-2.162, 9.172, -5.405], [-6.486, 9.172, -5.405], [-2.162, 3.057, -5.405], [-2.162, 7.643, -3.243], [-6.486, 7.643, -3.243], [-2.162, 1.529, -3.243], [-4.324, 6.115, -3.243], [-8.647, 6.115, -3.243], [0.0, 6.115, -3.243], [-4.324, 4.586, -1.081], [-4.324, 10.701, -1.081], [0.0, 4.586, -1.081], [-2.162, 9.172, -1.081], [-6.486, 9.172, -1.081], [-2.162, 3.057, -1.081], [-2.162, 7.643, 1.081], [-6.486, 7.643, 1.081], [-2.162, 1.529, 1.081], [-4.324, 6.115, 1.081], [-8.647, 6.115, 1.081], [0.0, 6.115, 1.081], [-4.324, 4.586, 3.243], [-4.324, 10.701, 3.243], [0.0, 4.586, 3.243], [-2.162, 9.172, 3.243], [-6.486, 9.172, 3.243], [-2.162, 3.057, 3.243], [-2.162, 7.643, 5.405], [-6.486, 7.643, 5.405], [-2.162, 1.529, 5.405], [-4.324, 6.115, 5.405], [-8.647, 6.115, 5.405], [0.0, 6.115, 5.405], [-2.16, 9.264, 7.467], [-2.105, 3.126, 7.505], [-4.373, 10.643, 7.531], [-4.282, 4.603, 7.588], [0.063, 4.593, 7.603], [-6.479, 9.022, 7.675], [-0.0, 6.51, 9.383], [-2.227, 7.846, 9.673], [-1.979, 1.542, 9.641], [-4.278, 6.17, 9.715], [-4.214, 12.092, 9.7], [-6.476, 7.561, 9.886], [-4.551, 10.476, 12.013], [-4.156, 4.743, 12.068], [0.522, 3.507, 12.15], [-0.054, 6.66, 12.249], [-1.876, 2.092, 12.27], [-2.152, 9.026, 12.188], [2.124, 3.966, 14.324], [-0.603, 5.066, 14.326], [-3.457, 6.169, 14.344], [-3.054, 3.46, 14.335], [-3.809, 9.014, 14.344], [-5.717, 4.533, 14.349], [1.645, 6.775, 14.352], [-6.16, 7.296, 14.364], [-4.197, 11.728, 14.36], [-0.247, 2.31, 14.367], [-1.05, 7.849, 14.369], [-2.313, 4.931, 15.626], [-2.741, 7.701, 15.626], [2.779, 5.508, 15.642], [-1.946, 2.156, 15.644], [-3.092, 10.497, 15.646], [0.794, 1.017, 15.656], [-5.468, 8.817, 15.645], [-5.079, 6.042, 15.657], [0.443, 3.809, 15.672], [-4.698, 3.244, 15.666], [0.015, 6.582, 15.693], [-6.171, 7.314, 16.433], [-3.4, 6.211, 16.442], [-3.014, 3.419, 16.438], [2.111, 3.986, 16.441], [-0.664, 5.071, 16.453], [-3.794, 8.977, 16.438], [1.706, 6.761, 16.454], [-4.193, 11.765, 16.459], [-5.774, 4.53, 16.45], [-1.075, 7.868, 16.465], [-0.274, 2.294, 16.468], [0.8, 1.02, 17.872], [0.408, 3.798, 17.861], [-2.352, 4.913, 17.854], [-5.103, 6.027, 17.854], [2.764, 5.47, 17.864], [0.004, 6.575, 17.868], [-2.749, 7.693, 17.866], [-5.493, 8.803, 17.852], [-1.961, 2.135, 17.868], [-4.711, 3.246, 17.864], [-3.135, 10.47, 17.861], [-0.256, 2.313, 19.277], [-0.652, 5.089, 19.275], [-3.404, 6.204, 19.273], [-6.15, 7.318, 19.273], [1.708, 6.761, 19.276], [-1.046, 7.873, 19.277], [-3.797, 8.986, 19.274], [2.106, 3.981, 19.273], [-3.01, 3.428, 19.274], [-5.76, 4.54, 19.273], [-4.186, 11.763, 19.277], [0.798, 1.021, 20.704], [0.404, 3.8, 20.7], [-2.349, 4.913, 20.698], [-5.099, 6.025, 20.699], [2.763, 5.468, 20.701], [0.01, 6.58, 20.702], [-2.742, 7.692, 20.701], [-5.492, 8.804, 20.698], [-1.955, 2.134, 20.702], [-4.707, 3.246, 20.702], [-3.133, 10.471, 20.701], [-0.262, 2.307, 22.104], [-0.655, 5.086, 22.104], [-3.406, 6.198, 22.104], [-6.157, 7.31, 22.104], [1.703, 6.754, 22.104], [-1.048, 7.866, 22.104], [-3.799, 8.978, 22.104], [2.097, 3.975, 22.104], [-3.013, 3.419, 22.104], [-5.764, 4.531, 22.104], [-4.192, 11.757, 22.105], [0.82, 1.033, 22.886], [0.426, 3.812, 22.885], [-2.325, 4.924, 22.884], [-5.076, 6.036, 22.885], [2.785, 5.48, 22.885], [0.033, 6.591, 22.886], [-2.718, 7.703, 22.885], [-5.47, 8.815, 22.884], [-1.932, 2.145, 22.886], [-4.684, 3.256, 22.886], [-3.111, 10.483, 22.886], [-0.241, 2.319, 24.292], [-0.634, 5.098, 24.292], [-3.386, 6.21, 24.292], [-6.137, 7.322, 24.292], [1.724, 6.766, 24.292], [-1.027, 7.877, 24.292], [-3.779, 8.989, 24.292], [2.117, 3.986, 24.292], [-2.993, 3.43, 24.292], [-5.744, 4.542, 24.292], [-4.172, 11.768, 24.293], [0.813, 1.03, 25.706], [0.42, 3.809, 25.706], [-2.332, 4.921, 25.706], [-5.083, 6.032, 25.706], [2.778, 5.476, 25.706], [0.026, 6.588, 25.706], [-2.725, 7.7, 25.706], [-5.476, 8.812, 25.706], [-1.939, 2.142, 25.706], [-4.691, 3.253, 25.706], [-3.118, 10.479, 25.706], [-0.243, 2.319, 27.122], [-0.637, 5.099, 27.122], [-3.388, 6.211, 27.123], [-6.139, 7.322, 27.123], [1.722, 6.766, 27.122], [-1.03, 7.879, 27.123], [-3.781, 8.99, 27.123], [2.116, 3.987, 27.122], [-2.995, 3.431, 27.123], [-5.746, 4.543, 27.124], [-4.173, 11.77, 27.123], [0.817, 1.035, 28.529], [0.424, 3.814, 28.527], [-2.328, 4.926, 28.527], [-5.079, 6.038, 28.529], [2.782, 5.482, 28.526], [0.03, 6.594, 28.527], [-2.721, 7.706, 28.529], [-5.472, 8.817, 28.529], [-1.935, 2.146, 28.527], [-4.687, 3.258, 28.53], [-3.114, 10.485, 28.529], [-0.263, 2.308, 29.309], [-0.657, 5.088, 29.308], [-3.408, 6.2, 29.31], [-6.159, 7.312, 29.31], [1.702, 6.755, 29.308], [-1.05, 7.868, 29.31], [-3.8, 8.98, 29.311], [2.096, 3.976, 29.308], [-3.015, 3.42, 29.309], [-5.766, 4.533, 29.311], [-4.193, 11.759, 29.31], [0.798, 1.023, 30.716], [0.404, 3.802, 30.711], [-2.349, 4.915, 30.712], [-5.1, 6.027, 30.716], [2.763, 5.469, 30.71], [0.01, 6.583, 30.712], [-2.742, 7.695, 30.714], [-5.492, 8.805, 30.716], [-1.954, 2.134, 30.711], [-4.708, 3.248, 30.717], [-3.134, 10.474, 30.716], [-0.25, 2.314, 32.136], [-0.648, 5.095, 32.133], [-3.402, 6.209, 32.138], [-6.15, 7.32, 32.141], [1.711, 6.761, 32.131], [-1.042, 7.879, 32.138], [-3.792, 8.989, 32.141], [2.107, 3.981, 32.135], [-3.008, 3.425, 32.135], [-5.759, 4.542, 32.141], [-4.181, 11.767, 32.138], [0.804, 1.023, 33.562], [0.412, 3.804, 33.545], [-2.348, 4.912, 33.547], [-5.102, 6.03, 33.557], [2.768, 5.468, 33.541], [0.01, 6.584, 33.544], [-2.74, 7.697, 33.556], [-5.487, 8.804, 33.56], [-1.947, 2.133, 33.547], [-4.706, 3.25, 33.561], [-3.13, 10.477, 33.562]]}, "structure_relaxed_in_r2scan": {"lattice_angstrom": [[4.324, 6.115, 0.0], [-8.647, 6.115, 0.0], [2.295, -1.562, 53.592]], "species": ["B", "B", "B", "B", "B", "B", "B", "B", "B", "B", "B", "B", "B", "B", "B", "B", "B", "B", "B", "B", "B", "B", "Ru", "Ru", "Ru", "Ru", "Ru", "Ru", "Ru", "Ru", "Ru", "Ru", "Ru", "Zn", "Te", "Zn", "Te", "Zn", "Te", "Te", "Te", "Zn", "Te", "Te", "Zn", "Zn", "Zn", "Te", "Te", "Zn", "Te", "Zn", "Te", "Zn", "Zn", "Te", "Te", "Zn", "Te", "Te", "Te", "Zn", "Zn", "Zn", "Te", "Te", "Te", "Zn", "Zn", "Zn", "Te", "Te", "Te", "Zn", "Zn", "Zn", "Te", "Te", "Te", "Zn", "Zn", "Zn", "Te", "Te", "Te", "Zn", "Zn", "Zn", "Te", "Te", "Te", "Zn", "Zn", "Zn", "Zn", "Zn", "Te", "Te", "Te", "Zn", "Zn", "Te", "Te", "Zn", "Zn", "Te", "Te", "Te", "Te", "Te", "Zn", "Zn", "Ru", "Ru", "Ru", "Ru", "Ru", "Ru", "Ru", "Ru", "Ru", "Ru", "Ru", "B", "B", "B", "B", "B", "B", "B", "B", "B", "B", "B", "B", "B", "B", "B", "B", "B", "B", "B", "B", "B", "B", "Ru", "Ru", "Ru", "Ru", "Ru", "Ru", "Ru", "Ru", "Ru", "Ru", "Ru", "B", "B", "B", "B", "B", "B", "B", "B", "B", "B", "B", "Ru", "Ru", "Ru", "Ru", "Ru", "Ru", "Ru", "Ru", "Ru", "Ru", "Ru", "B", "B", "B", "B", "B", "B", "B", "B", "B", "B", "B", "B", "B", "B", "B", "B", "B", "B", "B", "B", "B", "B", "Ru", "Ru", "Ru", "Ru", "Ru", "Ru", "Ru", "Ru", "Ru", "Ru", "Ru", "B", "B", "B", "B", "B", "B", "B", "B", "B", "B", "B", "Ru", "Ru", "Ru", "Ru", "Ru", "Ru", "Ru", "Ru", "Ru", "Ru", "Ru", "B", "B", "B", "B", "B", "B", "B", "B", "B", "B", "B", "B", "B", "B", "B", "B", "B", "B", "B", "B", "B", "B", "Ru", "Ru", "Ru", "Ru", "Ru", "Ru", "Ru", "Ru", "Ru", "Ru", "Ru", "B", "B", "B", "B", "B", "B", "B", "B", "B", "B", "B", "Ru", "Ru", "Ru", "Ru", "Ru", "Ru", "Ru", "Ru", "Ru", "Ru", "Ru"], "cartesian_positions_angstrom": [[-0.605, 8.287, -18.706], [-5.731, 7.762, -18.68], [-5.317, 4.968, -18.692], [-0.208, 5.537, -18.694], [-2.547, 3.881, -18.706], [-2.941, 6.648, -18.686], [2.545, 4.43, -18.672], [2.136, 7.205, -18.694], [-8.064, 6.104, -18.673], [-3.342, 9.424, -18.675], [0.194, 2.767, -18.656], [-4.629, 6.486, -17.912], [-4.23, 3.695, -17.93], [-5.022, 9.253, -17.875], [3.232, 5.964, -17.888], [0.48, 7.021, -17.905], [-2.266, 8.153, -17.88], [-1.488, 2.606, -17.898], [0.9, 4.268, -17.868], [-1.866, 5.382, -17.885], [-2.645, 10.948, -17.872], [-7.401, 7.596, -17.852], [-0.56, 8.313, -16.589], [-5.717, 7.749, -16.553], [2.155, 7.225, -16.596], [-0.191, 5.511, -16.58], [-2.589, 3.861, -16.606], [-2.989, 6.642, -16.565], [2.613, 4.437, -16.559], [-3.357, 9.483, -16.553], [-8.104, 6.06, -16.563], [-5.255, 4.965, -16.561], [0.179, 2.776, -16.535], [-2.211, 8.142, -14.54], [-4.666, 6.492, -14.491], [-1.328, 2.141, -14.402], [-4.011, 3.321, -14.396], [-6.692, 8.92, -14.393], [-4.31, 10.772, -14.309], [-0.072, 4.611, -14.071], [2.235, 7.524, -11.889], [-4.261, 12.121, -11.864], [-2.124, 7.68, -11.885], [-6.652, 7.825, -11.83], [0.006, 6.09, -11.822], [-4.43, 6.468, -11.667], [-2.138, 3.015, -9.787], [-4.305, 4.6, -9.806], [-4.313, 10.653, -9.697], [-2.127, 9.198, -9.711], [-0.041, 4.611, -9.662], [2.104, 3.114, -9.624], [2.157, 7.656, -7.575], [-4.31, 6.086, -7.592], [-4.332, 12.233, -7.564], [-2.166, 7.654, -7.568], [-6.48, 7.623, -7.547], [-0.01, 6.147, -7.526], [-4.324, 4.586, -5.405], [-4.324, 10.701, -5.405], [0.0, 4.586, -5.405], [-2.162, 9.172, -5.405], [-6.486, 9.172, -5.405], [-2.162, 3.057, -5.405], [-2.162, 7.643, -3.243], [-6.486, 7.643, -3.243], [-2.162, 1.529, -3.243], [-4.324, 6.115, -3.243], [-8.647, 6.115, -3.243], [0.0, 6.115, -3.243], [-4.324, 4.586, -1.081], [-4.324, 10.701, -1.081], [0.0, 4.586, -1.081], [-2.162, 9.172, -1.081], [-6.486, 9.172, -1.081], [-2.162, 3.057, -1.081], [-2.162, 7.643, 1.081], [-6.486, 7.643, 1.081], [-2.162, 1.529, 1.081], [-4.324, 6.115, 1.081], [-8.647, 6.115, 1.081], [0.0, 6.115, 1.081], [-4.324, 4.586, 3.243], [-4.324, 10.701, 3.243], [0.0, 4.586, 3.243], [-2.162, 9.172, 3.243], [-6.486, 9.172, 3.243], [-2.162, 3.057, 3.243], [-2.162, 7.643, 5.405], [-6.486, 7.643, 5.405], [-2.162, 1.529, 5.405], [-4.324, 6.115, 5.405], [-8.647, 6.115, 5.405], [0.0, 6.115, 5.405], [-2.162, 9.262, 7.481], [-2.078, 3.1, 7.544], [-4.361, 10.659, 7.525], [-4.266, 4.581, 7.567], [0.076, 4.603, 7.613], [-6.465, 9.019, 7.7], [0.016, 6.489, 9.456], [-2.207, 7.846, 9.68], [-1.967, 1.529, 9.685], [-4.246, 6.144, 9.696], [-4.152, 12.101, 9.704], [-6.416, 7.568, 9.906], [-4.432, 10.537, 12.006], [-4.09, 4.779, 12.127], [0.557, 3.458, 12.184], [-0.074, 6.622, 12.303], [-1.891, 2.117, 12.303], [-2.159, 8.977, 12.203], [2.115, 3.959, 14.362], [-0.622, 5.071, 14.344], [-3.466, 6.173, 14.37], [-3.056, 3.475, 14.344], [-3.845, 9.033, 14.348], [-5.72, 4.548, 14.358], [1.653, 6.759, 14.35], [-6.193, 7.315, 14.39], [-4.192, 11.743, 14.38], [-0.245, 2.302, 14.374], [-1.093, 7.863, 14.36], [-2.323, 4.936, 15.662], [-2.763, 7.705, 15.658], [2.774, 5.497, 15.666], [-1.949, 2.152, 15.665], [-3.105, 10.494, 15.665], [0.776, 1.014, 15.694], [-5.479, 8.821, 15.682], [-5.088, 6.054, 15.683], [0.432, 3.811, 15.696], [-4.706, 3.247, 15.676], [0.012, 6.594, 15.697], [-6.185, 7.312, 16.466], [-3.414, 6.21, 16.475], [-3.023, 3.416, 16.466], [2.097, 3.99, 16.476], [-0.67, 5.074, 16.477], [-3.808, 8.981, 16.464], [1.698, 6.76, 16.47], [-4.208, 11.759, 16.489], [-5.785, 4.531, 16.474], [-1.09, 7.868, 16.482], [-0.288, 2.298, 16.488], [0.792, 1.029, 17.89], [0.406, 3.808, 17.877], [-2.35, 4.921, 17.87], [-5.102, 6.034, 17.871], [2.758, 5.482, 17.882], [0.006, 6.585, 17.873], [-2.749, 7.703, 17.881], [-5.493, 8.814, 17.871], [-1.96, 2.142, 17.88], [-4.712, 3.254, 17.871], [-3.138, 10.478, 17.873], [-0.274, 2.311, 19.294], [-0.666, 5.088, 19.285], [-3.417, 6.202, 19.289], [-6.168, 7.314, 19.291], [1.69, 6.76, 19.292], [-1.06, 7.868, 19.284], [-3.812, 8.981, 19.294], [2.088, 3.979, 19.291], [-3.025, 3.425, 19.284], [-5.776, 4.535, 19.289], [-4.203, 11.76, 19.294], [0.796, 1.03, 20.702], [0.403, 3.81, 20.699], [-2.347, 4.922, 20.696], [-5.098, 6.034, 20.696], [2.76, 5.479, 20.7], [0.01, 6.589, 20.698], [-2.74, 7.701, 20.698], [-5.492, 8.813, 20.697], [-1.957, 2.144, 20.699], [-4.705, 3.253, 20.696], [-3.132, 10.48, 20.697], [-0.27, 2.311, 22.098], [-0.663, 5.09, 22.098], [-3.414, 6.202, 22.096], [-6.166, 7.314, 22.097], [1.694, 6.759, 22.099], [-1.056, 7.87, 22.097], [-3.807, 8.981, 22.097], [2.088, 3.979, 22.098], [-3.022, 3.424, 22.097], [-5.772, 4.534, 22.097], [-4.201, 11.761, 22.098], [0.813, 1.038, 22.881], [0.42, 3.817, 22.88], [-2.332, 4.93, 22.88], [-5.083, 6.041, 22.878], [2.778, 5.485, 22.88], [0.026, 6.597, 22.881], [-2.725, 7.708, 22.879], [-5.476, 8.82, 22.878], [-1.939, 2.151, 22.881], [-4.69, 3.261, 22.879], [-3.117, 10.488, 22.879], [-0.255, 2.318, 24.283], [-0.648, 5.099, 24.282], [-3.401, 6.211, 24.283], [-6.15, 7.321, 24.282], [1.71, 6.766, 24.283], [-1.043, 7.878, 24.283], [-3.792, 8.989, 24.282], [2.104, 3.986, 24.283], [-3.008, 3.432, 24.283], [-5.758, 4.542, 24.282], [-4.185, 11.768, 24.283], [0.817, 1.038, 25.691], [0.422, 3.818, 25.69], [-2.33, 4.931, 25.692], [-5.08, 6.041, 25.692], [2.781, 5.485, 25.69], [0.029, 6.599, 25.691], [-2.723, 7.709, 25.692], [-5.472, 8.82, 25.692], [-1.936, 2.151, 25.691], [-4.689, 3.262, 25.692], [-3.114, 10.488, 25.692], [-0.253, 2.318, 27.099], [-0.647, 5.099, 27.1], [-3.399, 6.211, 27.102], [-6.148, 7.321, 27.101], [1.712, 6.766, 27.099], [-1.042, 7.879, 27.102], [-3.789, 8.989, 27.101], [2.105, 3.986, 27.1], [-3.006, 3.431, 27.101], [-5.756, 4.543, 27.102], [-4.184, 11.768, 27.1], [0.817, 1.037, 28.502], [0.422, 3.817, 28.5], [-2.33, 4.929, 28.502], [-5.08, 6.04, 28.506], [2.782, 5.484, 28.499], [0.029, 6.598, 28.501], [-2.722, 7.708, 28.507], [-5.472, 8.82, 28.504], [-1.936, 2.15, 28.5], [-4.688, 3.262, 28.504], [-3.114, 10.487, 28.505], [-0.267, 2.31, 29.284], [-0.661, 5.091, 29.284], [-3.41, 6.202, 29.288], [-6.161, 7.313, 29.286], [1.698, 6.757, 29.284], [-1.054, 7.871, 29.287], [-3.802, 8.981, 29.288], [2.092, 3.977, 29.284], [-3.019, 3.422, 29.286], [-5.768, 4.535, 29.288], [-4.196, 11.76, 29.284], [0.804, 1.03, 30.682], [0.407, 3.81, 30.679], [-2.345, 4.921, 30.685], [-5.092, 6.033, 30.688], [2.768, 5.476, 30.676], [0.012, 6.591, 30.683], [-2.735, 7.699, 30.69], [-5.486, 8.811, 30.685], [-1.952, 2.142, 30.68], [-4.701, 3.255, 30.688], [-3.126, 10.48, 30.687], [-0.262, 2.308, 32.087], [-0.663, 5.09, 32.092], [-3.414, 6.201, 32.104], [-6.161, 7.317, 32.092], [1.697, 6.752, 32.084], [-1.056, 7.873, 32.101], [-3.803, 8.982, 32.095], [2.094, 3.972, 32.084], [-3.018, 3.419, 32.1], [-5.768, 4.539, 32.097], [-4.196, 11.759, 32.087], [0.805, 1.028, 33.503], [0.411, 3.812, 33.491], [-2.345, 4.917, 33.509], [-5.101, 6.038, 33.514], [2.765, 5.47, 33.48], [0.011, 6.588, 33.5], [-2.74, 7.7, 33.519], [-5.483, 8.812, 33.512], [-1.946, 2.134, 33.496], [-4.705, 3.256, 33.515], [-3.128, 10.481, 33.511]]}}], "notes_on_the_results": {"notes": ["the search could add or remove atoms at the chemical potentials given, as if from a reservoir, and the interface energy includes what that gained; had the two crystals been their only source, with pure elements left over, the same cells would give 1.58 J/m², or less if those elements reacted in turn", "the calculated gap is 0.2 to 0.4 eV narrower than the measured one"]}, "run_times": ["structure search with the learned potential PET-MAD, 3 runs (288 to 391 atoms): 1,332 to 2,858 s each on 16 vCPUs (AMD EPYC).", "r²SCAN relaxation in our DFT code, 3 runs (288 to 391 atoms): 616 to 670 s each on 60 vCPUs (AMD EPYC, Intel Xeon).", "r²SCAN single point in our DFT code (391 atoms): 2,729 s on 60 vCPUs (AMD EPYC).", "r²SCAN single point in our DFT code, 2 runs (288 to 289 atoms): 419 to 684 s each on 60 vCPUs (AMD EPYC, Intel Xeon)."]}